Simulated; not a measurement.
{"formula": "AuIr5S8", "space_group": "F-43m", "property": "magnetic moments under pressure", "method": {"name": "r²SCAN, from cells of slightly less and more volume with the shape and atoms relaxed, at 0 K", "program": "dft", "known_error": "In our tests of r²SCAN on three strongly magnetic metals, the net moment's fall with pressure was within 12% of the measured one in two of them, but three times too small in YFe₂, and in 29 crystals whose d ln m/d ln V was 1 or more, another meta-GGA found no magnetic order in half, and typically differed by a factor of two in the rest."}, "notes": ["The values leave out spin–orbit coupling.", "The remaining notes are on the crystal's structure and ground state.", "The magnetic orders were compared without spin–orbit coupling, which is strong on Ir, and can change which is lowest.", "r²SCAN can give a metal moments that are too large, or that the real one lacks, and can choose the wrong order."], "caution": "Some of these results are doubtful; see the notes after them.", "values": {"log_moment_slope_with_log_volume": 0.13, "hydrostatic_bulk_modulus_GPa": 141}, "structure": {"cell": {"a": 9.966}, "sites": [["Au", "4a", 0, 0, 0], ["Ir", "4c", 0.25, 0.25, 0.25], ["Ir", "16e", 0.6259, 0.6259, 0.6259], ["S", "16e", 0.3852, 0.3852, 0.3852], ["S", "16e", 0.8602, 0.8602, 0.8602]], "relaxed_in": "r²SCAN", "starting_structure": "a guess, made by putting other elements into a known structure and scaling its cell"}, "ground_state": {"method": "r²SCAN", "program": "dft", "energy_above_hull_meV_per_atom": 135, "magnetic_order": "ferromagnetic", "kind_of_order_is_decided_in_this_method": false}, "notes_on_the_results": {"notes": ["With 2% less and more volume (steps of 0.02 in ln V), and the shape and atoms relaxed, in the same magnetic order, the pressure changes by +2.98 and −2.68 GPa, which is a bulk modulus of 141 GPa.", "The integral of the spin density's size, which is 0.14 μB per atom, changes by −0.28% when squeezed and by +0.23% when stretched, so d ln m/d ln V is 0.13. The net moment changes by −0.002 and 0.000 μB per formula unit.", "Its elastic constants didn't settle whether the structure is mechanically stable, and these results are for it with its symmetry kept.", "The remaining notes are on the crystal's structure and ground state.", "The magnetic order is undecided, since the lowest states are too close to rank with confidence.", "The Ir ions lie on a symmetry axis and, by a rough count from the net moment, may have their d level partly filled. Uniform strains that split it led to no clearly lower state, but no run started from a Jahn–Teller distortion that alternates from ion to ion. So r²SCAN could have missed a gap that needs such a distortion, or an order of the orbitals or charges."]}, "run_times": {"this_property": ["r²SCAN relaxation in a fixed cell, 3 runs (14 atoms, 7×7×7 k-mesh, spin-polarised): from 29 s (2 steps) to 41 s (4 steps) on 16 vCPUs (Intel Xeon), summing to 1.8 min."]}}